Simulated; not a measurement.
{"formula": "Ba2SrBi2", "space_group": "Ibam", "property": "band gap under pressure", "method": {"name": "r²SCAN+rVV10, from cells of slightly less and more volume with the shape and atoms relaxed, at 0 K", "program": "dft", "known_error": "In our tests of r²SCAN on nine mostly stiff crystals without moments, the gap's dE/d ln V was on average 1.0 eV from the measured one and its dE/dP 7 meV per GPa, though a soft crystal's error per GPa can be many times that."}, "notes": ["The remaining notes are on the crystal's structure and ground state.", "The ground state's two gaps alone don't show whether spin–orbit coupling has inverted the bands.", "Without spin–orbit coupling, the gap in r²SCAN+rVV10 of a compound of Pb, Bi or Po can be far wider than the real one, as it is in PbTe and Bi₂Te₃.", "With spin–orbit coupling a gap in r²SCAN+rVV10 is usually too narrow, unless the bands are inverted, so it needn't be nearer the real one than the gap without."], "caution": "Some of these results are doubtful; see the notes after them.", "structure": {"cell": {"a": 8.938, "b": 13.833, "c": 7.432}, "sites": [["Ba", "8j", 0.1425, 0.3555, 0], ["Sr", "4a", 0, 0, 0.25], ["Bi", "8j", 0.2474, 0.6133, 0]], "relaxed_in": "r²SCAN+rVV10", "starting_structure": "a calculated one from the Alexandria database"}, "values": {"gap_slope_with_pressure_meV_per_GPa": 50.1, "gap_slope_with_log_volume_eV": -1.25, "least_direct_gap_slope_with_log_volume_eV": 2.21, "hydrostatic_bulk_modulus_GPa": 25.0}, "ground_state": {"method": "r²SCAN+rVV10", "program": "dft", "energy_above_hull_meV_per_atom": 62, "band_gap_eV": 0.71, "band_gap_with_spin_orbit_eV": 0.35, "magnetic_order": "none"}, "notes_on_the_results": {"notes": ["With 2% less and more volume (steps of 0.02 in ln V), and the shape and atoms relaxed, the pressure changes by +0.52 and −0.48 GPa, which is a bulk modulus of 25.0 GPa. Each 1% of volume changes a by 0.32%, b by 0.24% and c by 0.44%.", "The r²SCAN+rVV10 gap changes by +25 meV when squeezed and by −25 meV when stretched, so dE/d ln V is −1.25 eV and dE/dP is 50.1 meV per GPa.", "The least direct gap changes by −45 meV when squeezed and by +43 meV when stretched, so its dE/d ln V is 2.21 eV and its dE/dP is −88.4 meV per GPa.", "Spin–orbit coupling more than halves the gap in r²SCAN+rVV10, so these values, which leave it out, may be far off.", "The remaining notes are on the crystal's structure and ground state.", "Another structure of this formula, one from Alexandria in space group Cmc2_1, lies 27 meV per atom below the crystal."]}, "run_times": {"this_property": ["r²SCAN+rVV10 relaxation in a fixed cell, 8 runs (10 atoms, 5×5×5 k-mesh): from 8 s (1 step) to 40 s (4 steps) on 16 vCPUs, summing to 2.4 min.", "r²SCAN+rVV10 single point with band energies, 3 runs (10 atoms, 72 k-points, bands at 25 k-points): 9 to 12 s each on 16 vCPUs (Intel Xeon), summing to 33 s.", "Together these used 47 vCPU-minutes."]}}